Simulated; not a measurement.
{"formula": "C9H5ClINO", "space_group": "P2_1/c", "property": "relaxed structure and formation energy", "method": {"name": "r²SCAN+rVV10", "program": "dft", "known_error": "On molecular and organic crystals with hydrogen in our tests, none with a Hubbard U, it put 14 formation energies 0.1 eV per atom below their measured enthalpies, and made volumes 5% too small, on average. Its competing phases and elements may have used any of our builds. Put on one zero, their energies agreed within 0.13 meV per atom in nine of ten, but about one magnetic run in fifty ended in another state."}, "notes": ["The values with spin–orbit coupling rest on a further run, with no atom moved. All the others leave it out.", "The hull is built from a list of measured and predicted phases of these elements, in the same method. Most of those were relaxed by a learned potential and then loosely by DFT, which in a few left the potential's cell as it was.", "The formation energy leaves out zero-point energy, which matters with so much hydrogen.", "The cohesive energy is relative to free atoms, and not to free molecules.", "An organic compound can lie far above the hull and still keep, since its bonds change only over high barriers.", "The groups are judged by their atoms' distances, and leave out bonds to metals.", "A label such as C1 counts that element's sites, in the structure's order.", "The formation energy is relative to graphite, H₂ molecules, O₂ molecules, N₂ molecules, solid I₂ and Cl₂ molecules.", "Our list of phases has no other structure of this formula, so none was compared.", "In a crystal of molecules, the gap in r²SCAN+rVV10 was typically 35 to 45% narrower than by G₀W₀ in our tests."], "values": {"formation_energy_eV_per_atom": 0.041, "energy_above_hull_meV_per_atom": 423, "cohesive_energy_eV_per_atom": 5.04, "band_gap_eV": 3.01, "gap_is_direct": false, "least_direct_gap_eV": 3.04, "density_g_per_cm3": 2.15, "volume_Å3_per_atom": 13.09, "magnetic_order": "none", "formation_energy_with_spin_orbit_eV_per_atom": 0.042, "band_gap_with_spin_orbit_eV": 2.97, "least_direct_gap_with_spin_orbit_eV": 3.01, "covalent_groups_of_non_metals_per_formula_unit": {"C9H5ClINO": 1}, "dimensions_of_bonding": 0, "is_polar": false, "nearest_neighbours_Å": {"C–H": 1.08, "C–N": 1.31, "C–O": 1.35, "C–C": 1.37, "C–Cl": 1.7, "C–I": 2.06}, "neighbours": {"C1": "1 N at 1.31 Å, 1 C at 1.42 Å (N–C–C 113°) and 1 Cl at 1.70 Å", "C2": "1 O at 1.35 Å and 2 C at 1.37 and 1.45 Å", "C3, C6, C7, C8 and C9": "1 H at 1.08 Å and 2 C at 1.39 to 1.40 Å (C–C–C 120°)", "C4": "2 C at 1.37 and 1.42 Å (103° apart) and 1 I at 2.06 Å", "C5": "3 C (2 at 1.40 and 1 at 1.45 Å)", "H1, H2, H3, H4 and H5": "1 C at 1.08 Å", "O": "1 C at 1.35 Å and 1 N at 1.39 Å (C–O–N 110°)", "N": "1 C at 1.31 Å and 1 O at 1.39 Å (C–N–O 105°)", "I": "1 C at 2.06 Å", "Cl": "1 C at 1.70 Å"}, "lowest_mixture_of_other_formulas": [{"formula": "C", "share_of_atoms": 0.485}, {"formula": "NH4Cl", "space_group": "P-43m", "share_of_atoms": 0.296, "formation_energy_eV_per_atom": -0.706, "structure_is_from": "the Materials Project"}, {"formula": "(H3O)Cl·3H2O", "space_group": "P2_1", "share_of_atoms": 0.086, "formation_energy_eV_per_atom": -1.045, "structure_is_by_analogy": true}, {"formula": "NH4I3", "space_group": "Pnma", "share_of_atoms": 0.049, "formation_energy_eV_per_atom": -0.387, "structure_is_from": "the Materials Project"}, {"formula": "CO2", "space_group": "Pa-3", "share_of_atoms": 0.046, "formation_energy_eV_per_atom": -1.384, "structure_is_from": "the Materials Project"}, {"formula": "I2", "share_of_atoms": 0.037}], "energy_above_that_mixture_meV_per_atom": 423}, "structure": {"cell": {"a": 7.251, "b": 6.858, "c": 19.748, "beta": 106.38}, "sites": [["C", "4e", 0.0682, 0.241, 0.5005], ["C", "4e", 0.059, 0.7421, 0.6136], ["C", "4e", 0.1041, 0.6536, 0.2369], ["C", "4e", 0.11, 0.7378, 0.5518], ["C", "4e", 0.1644, 0.7339, 0.6877], ["C", "4e", 0.2079, 0.6595, 0.3076], ["C", "4e", 0.3271, 0.6149, 0.7105], ["C", "4e", 0.3686, 0.7206, 0.8301], ["C", "4e", 0.4275, 0.6077, 0.7815], ["H", "4e", -0.0212, 0.5605, 0.2192], ["H", "4e", 0.1646, 0.5696, 0.3455], ["H", "4e", 0.3732, 0.5269, 0.6728], ["H", "4e", 0.4479, 0.7153, 0.8855], ["H", "4e", 0.4484, 0.0131, 0.7012], ["O", "4e", 0.1339, 0.2364, 0.4015], ["N", "4e", 0.2148, 0.2265, 0.4742], ["I", "4e", 0.3796, 0.736, 0.5363], ["Cl", "4e", 0.1043, 0.2313, 0.5893]], "relaxed_in": "r²SCAN+rVV10", "before_relaxation": {"source": "a measured one from the Crystallography Open Database", "space_group": "P2_1/c", "cell": {"a": 7.349, "b": 7.076, "c": 20.067, "beta": 106.76}, "sites": [["C", "4e", 0.0549, 0.2434, 0.4991], ["C", "4e", 0.0687, 0.7474, 0.6132], ["C", "4e", 0.113, 0.6426, 0.234], ["C", "4e", 0.1189, 0.7428, 0.5528], ["C", "4e", 0.1699, 0.7424, 0.6874], ["C", "4e", 0.2109, 0.6474, 0.3036], ["C", "4e", 0.3241, 0.6252, 0.7118], ["C", "4e", 0.3626, 0.7319, 0.8274], ["C", "4e", 0.4194, 0.6203, 0.7821], ["H", "4e", 0.0091, 0.5626, 0.2181], ["H", "4e", 0.1745, 0.569, 0.3347], ["H", "4e", 0.3643, 0.5492, 0.681], ["H", "4e", 0.4264, 0.7269, 0.8747], ["H", "4e", 0.4769, 0.0402, 0.7015], ["O", "4e", 0.1222, 0.2384, 0.402], ["N", "4e", 0.2001, 0.2316, 0.4746], ["I", "4e", 0.3864, 0.7408, 0.5395], ["Cl", "4e", 0.0892, 0.2383, 0.5866]]}}, "measured": ["Measured at 298 K: a = 7.349 Å, b = 7.076 Å, c = 20.067 Å and β = 106.76° (Chen et al., The Journal of organic chemistry, 2015; COD 4030598). The relaxed volume is 5.7% smaller. In the measured cell, the relaxed fractional coordinates put every atom but H within 0.13 Å of its measured place, and every H within 0.29 Å. A measured place of H is often rough, above all where it was found with X-rays, which hardly see H and put it too near the atom that it is bonded to."], "notes_on_the_results": {"notes": ["DFT reaches this structure both by itself and after a learned potential has taken the relaxation's first steps. No distortion of lower symmetry was looked for, except any that an order of spins or orbitals brings, so the crystal may be unstable against one.", "Its volume ends 6% smaller than in the measured structure from which it began. The calculation leaves out thermal and zero-point expansion.", "The strongest bonds, judged by their lengths, form separate C₉H₅ONICl groups, and the shortest contact between those is H–O at 2.58 Å. Between atoms other than H it is N–I at 3.02 Å.", "No moments survive from a start with parallel spins.", "The band gap is indirect, from Γ to a point near k = (0.5, 0.2, 0). The least direct gap lies at Γ. Here k is in the reciprocal axes of the conventional cell."]}, "run_times": {"relaxation_and_ground_state": ["The learned potential PET-MAD, first guess at the structure, which DFT may not use (72 atoms): 32 s on 4 vCPUs (Intel Xeon).", "r²SCAN+rVV10 single point, 3 runs (72 atoms): from 6 s (9 k-points) to 23 s (12 k-points, spin-polarised) on 16 vCPUs, summing to 52 s.", "r²SCAN+rVV10 relaxation, 3 runs (72 atoms): from 31 s (9 k-points, 10 steps) to 77 s (12 k-points, 14 steps) on 16 vCPUs (Intel Xeon), summing to 2.6 min.", "r²SCAN+rVV10 single point with band energies, 2 runs (72 atoms, 12 k-points): 30 s (bands at 40 k-points) and 32 s (bands at 31 k-points) on 16 vCPUs (Intel Xeon).", "r²SCAN+rVV10+SOC single point with band energies (72 atoms, 9 k-points, bands at 15 k-points): 73 s on 16 vCPUs (Intel Xeon).", "Together these used 94 vCPU-minutes."]}}